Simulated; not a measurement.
{"formula": "FeSi2", "space_group": "Cmce", "property": "surface energy and band edges", "of": {"face": "(0 0 1)", "terminations": ["Fe, with 2 Si at 0.30 Å beneath it as cut", "2 Si, with 2 Fe at 0.38 Å beneath it as cut"]}, "method": {"name": "r²SCAN on a slab, with HSE06 for the band edges that are marked so", "program": "dft", "known_error": "In our tests on ten faces, ionisation energies were on average 0.4 eV off in HSE06 and 0.8 in r²SCAN, and up to 1.1 and 1.7 too low (MgO), and seven faces' affinities 0.3 and 0.4 eV off on average, and up to 0.9 and 1.2; the surface energy is untested."}, "notes": ["The slab has no spin, so any moment that Fe would take up at the face is left out.", "The band edges given are the crystal's own.", "Broken Si–Si bonds may be left dangling, and a face that rebonds can have a far lower energy and other band edges.", "The surface stress is rough: in our test on one face of a metal, it went from 0.8 to 1.9 N/m with the mesh and the thickness.", "The cut breaks 21.2 Fe–Si (2.31 to 2.41 Å), 15.9 Si–Si (2.47 to 2.56 Å) and 5.3 Fe–Fe (2.98 Å) bonds per nm², for the two new faces together.", "The slab's two sides differ, so its energy and stress are their means, and any pair of numbers is in the order of the terminations.", "The slab is bare and stoichiometric. A learned potential (PET-OMat) chose its cut and starting positions, from which r²SCAN relaxed it, with its middle held. A reconstruction may have been missed.", "The remaining notes are on the crystal's structure and ground state.", "In an intermetallic compound, boride, carbide or silicide of a transition metal, the gap in r²SCAN can be too wide as well as too narrow."], "caution": "Some of these results are doubtful; see the notes after them.", "structure": {"cell": {"a": 9.814, "b": 7.704, "c": 7.755}, "sites": [["Fe", "8d", 0.2168, 0, 0], ["Fe", "8f", 0, 0.1932, 0.1878], ["Si", "16g", 0.1267, 0.0444, 0.727], ["Si", "16g", 0.1282, 0.2265, 0.4506]], "relaxed_in": "r²SCAN", "starting_structure": "a measured one from the Crystallography Open Database", "slab": {"atoms": 72, "thickness_A": 23.3, "surface_cell": {"a": 6.24, "b": 6.24, "gamma": 103.7}}}, "values": {"mean_surface_energy_J_per_m2": 2.35, "ionisation_energy_eV": [5.03, 4.92], "electron_affinity_eV": [4.08, 3.97], "ionisation_energy_hse06_eV": [5.23, 5.01], "electron_affinity_hse06_eV": [3.63, 3.41], "work_function_eV": [4.93, 4.83], "mean_tensile_surface_stress_averaged_over_directions_N_per_m": 1.1, "outer_atoms_move_out_from_slab_middle_A": [{"Fe": -0.1}, {"Si": -0.09}]}, "measured": ["Measured on FeSi2 (β, Cmce): ionisation energy 4.71 eV (n-type film, epitaxial on Si(111), photoelectron threshold).", "Measured on FeSi2 (β, Cmce): ionisation energy 4.71 eV (n-type epitaxial film, photoelectron threshold).", "Measured on FeSi2 (Cmce): work function 4.7 eV (film, ultraviolet photoelectron spectroscopy)."], "ground_state": {"method": "r²SCAN", "program": "dft", "energy_above_hull_meV_per_atom": 0, "magnetic_order": "none"}, "notes_on_the_results": {"notes": ["The slab has no gap, because its faces have states of their own or charge passes between them. Moments or a larger reconstruction could open a gap and lower the energy.", "The band edges in HSE06 rest on its gap for the crystal, of 1.60 eV. If this gap lies between the filled and the empty d levels of Fe, HSE06 may overstate it, since in pyrite it sets such levels over 1 eV farther apart than GW does (Zhang and Jiang, 2021, Front. Chem. 9, 747972).", "HSE06 was run on a mesh that is coarse for a slab with no gap, so its band edges are less sure."]}, "run_times": {"this_property": ["The learned potential PET-OMat, first guess at the structure, which DFT may not use (24 atoms): 13 s on 4 vCPUs (AMD EPYC).", "The learned potential PET-OMat, screening and relaxations of candidate slabs, 5 runs: from 49 s (at most 128 atoms, 1 face) to 5.4 min (at most 128 atoms, 12 faces) on 16 vCPUs, summing to 12 min.", "r²SCAN relaxation in a fixed cell, 8 runs (cell with vacuum): from 80 s (48 atoms, 12 k-points, 5 steps) to 9.9 min (72 atoms, 36 k-points, 3 steps) on 16 vCPUs, summing to 29 min.", "r²SCAN single point, 13 runs: from 16 s (48 atoms, 12 k-points, cell with vacuum) to 9.3 min (72 atoms, 81 k-points, cell with vacuum) on 16 vCPUs (AMD EPYC), summing to 34 min.", "r²SCAN single point, 2 runs (24 atoms): 12 s (5×5×5 k-mesh) and 45 s (112 k-points) on 4 vCPUs (AMD EPYC).", "HSE06 single point with band energies (24 atoms, 64 k-points, bands at 4 k-points): 4.6 min on 16 vCPUs (AMD EPYC).", "r²SCAN single point with band energies (24 atoms, 64 k-points, bands at 1 k-point): 12 s on 4 vCPUs (AMD EPYC).", "r²SCAN single point with band energies (120 atoms, 16 k-points, bands at 16 k-points, cell with vacuum): 4.7 min on 16 vCPUs (AMD EPYC).", "HSE06 single point, 3 runs (cell with vacuum): from 23 min (48 atoms, 12 k-points) to 80 min (72 atoms, 9 k-points) on 16 vCPUs (AMD EPYC), summing to 2.2 h.", "Together these used 59 vCPU-hours.", "These runs were for 3 cuts of its faces together."]}}